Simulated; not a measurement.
{"formula": "Cu8Se5S", "space_group": "F-43m", "property": "band gap", "method": {"name": "HSE06, without phonons or spin–orbit coupling", "program": "dft", "known_error": "In our tests HSE06 closed several narrow gaps, of up to 0.3 eV, and an optical one of 0.75 eV. A zero can also be false where the real crystal has a lower symmetry."}, "notes": ["The calculation keeps the crystal's symmetry, so it could miss a gap that needs orbitals or charges to order, or atoms to pair."], "structure": {"cell": {"a": 10.084}, "sites": [["Cu", "16e", 0.3775, 0.3775, 0.3775], ["Cu", "16e", 0.8657, 0.8657, 0.8657], ["Se", "4a", 0, 0, 0], ["Se", "16e", 0.6232, 0.6232, 0.6232], ["S", "4c", 0.25, 0.25, 0.25]], "relaxed_in": "r²SCAN", "starting_structure": "a calculated one from the Alexandria database"}, "values": {"band_gap_eV": 0.0}, "ground_state": {"method": "r²SCAN", "program": "dft", "energy_above_hull_meV_per_atom": 83, "band_gap_eV": 0.0, "magnetic_order": "none"}, "run_times": {"this_property": ["HSE06 single point with band energies (14 atoms, 4×4×4 k-mesh, bands at 1 k-point): 64 s on 16 vCPUs (Intel Xeon).", "HSE06 single point (14 atoms, 4×4×4 k-mesh): 61 s on 16 vCPUs (Intel Xeon).", "Together these used 33 vCPU-minutes."]}}